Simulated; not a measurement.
{"formula": "Cu3O2(BO3)", "space_group": "P2_1/c", "property": "relaxed structure and formation energy", "method": {"name": "r²SCAN", "program": "dft", "known_error": "On oxides and halides in our tests, it missed measured formation enthalpies by 0.07 eV per atom and volumes by 1% on average. Its competing phases and elements may have used one too. Put on one zero, their energies agreed within 0.13 meV per atom in nine of ten, but about one magnetic run in fifty ended in another state."}, "notes": ["The hull is built from a list of measured and predicted phases of these elements, in the same method. Most of those were relaxed by a learned potential and then loosely by DFT, which in a few left the potential's cell as it was.", "In our tests the cohesive energies of 22 transition metals missed by 0.4 eV per atom on average, and a compound carries its elements' errors in proportion.", "A label such as Cu1 counts that element's sites, in the structure's order.", "The formation energy is relative to fcc Cu, α-rhombohedral B and O₂ molecules.", "Our list of phases has no other structure of this formula, so none was compared.", "The relaxed crystal is itself among the listed phases, one from the Materials Project.", "r²SCAN can choose the wrong magnetic order, or give one to a crystal that really has none."], "caution": "Some of these results are doubtful; see the notes after them.", "structure": {"cell": {"a": 3.261, "b": 9.351, "c": 11.868, "beta": 93.62}, "sites": [["Cu", "2a", 0, 0, 0], ["Cu", "2d", 0.5, 0, 0.5], ["Cu", "4e", 0.0924, 0.0218, 0.2755], ["Cu", "4e", 0.3936, 0.7325, 0.6231], ["B", "4e", 0.3557, 0.7373, 0.3702], ["O", "4e", 0.013, 0.5831, 0.6434], ["O", "4e", 0.2065, 0.128, 0.4116], ["O", "4e", 0.307, 0.6725, 0.2671], ["O", "4e", 0.3368, 0.6587, 0.4672], ["O", "4e", 0.4408, 0.618, 0.872]], "relaxed_in": "r²SCAN", "before_relaxation": {"source": "a calculated one from the Materials Project", "space_group": "P2_1/c", "cell": {"a": 3.223, "b": 9.316, "c": 11.89, "beta": 93.53}, "sites": [["Cu", "2a", 0, 0, 0], ["Cu", "2d", 0.5, 0, 0.5], ["Cu", "4e", 0.0838, 0.02, 0.2758], ["Cu", "4e", 0.4088, 0.7322, 0.6228], ["B", "4e", 0.3669, 0.7366, 0.3695], ["O", "4e", 0.0101, 0.585, 0.6431], ["O", "4e", 0.1873, 0.1266, 0.4127], ["O", "4e", 0.3232, 0.6709, 0.2666], ["O", "4e", 0.3452, 0.658, 0.4666], ["O", "4e", 0.4492, 0.6177, 0.8712]]}}, "values": {"formation_energy_eV_per_atom": -1.22, "energy_above_hull_meV_per_atom": 24, "cohesive_energy_eV_per_atom": 4.78, "band_gap_eV": 0.19, "gap_is_direct": false, "least_direct_gap_eV": 0.24, "density_g_per_cm3": 5.18, "volume_Å3_per_atom": 10.03, "magnetic_order": "antiferromagnetic", "kind_of_order_is_decided_in_this_method": true, "net_moment_μB_per_formula_unit": 0.0, "dimensions_of_bonding": 3, "is_polar": false, "nearest_neighbours_Å": {"B–O": 1.37, "Cu–O": 1.82}, "neighbours": {"Cu1": "6 O (2 at 1.87, 2 at 1.90 and 2 at 2.63 Å) [CuO₄ square, angles 83 to 97°]", "Cu2": "4 O (2 at 1.82 and 2 at 1.88 Å) [CuO₄ square, angles 84 to 96°]", "Cu3": "5 O (4 at 1.85 to 2.04 and 1 at 2.49 Å) [distorted CuO₅ square pyramid; 1 more O at 2.80 Å]", "Cu4": "6 O (4 at 1.89 to 1.97 and 2 at 2.37 to 2.46 Å) [CuO₆ octahedron, uneven bonds, angles 75 to 110°]", "B": "3 O (2 at 1.37 and 1 at 1.38 Å)", "O1 and O2": "4 Cu (3 at 1.82 to 1.91 and 1 at 2.37 to 2.46 Å)", "O3 and O4": "1 B at 1.37 Å and 3 Cu (2 at 1.90 to 1.97 and 1 at 2.49 to 2.63 Å)", "O5": "1 B at 1.38 Å and 2 Cu at 1.88 and 2.04 Å"}, "shortest_distances_of_other_pairs_Å": {"Cu–Cu": 2.88}, "lowest_mixture_of_other_formulas": [{"formula": "Cu3O4", "space_group": "P2_1/c", "share_of_atoms": 0.389, "formation_energy_eV_per_atom": -0.668, "structure_is_by_analogy": true}, {"formula": "CuB2O4", "space_group": "I-42d", "share_of_atoms": 0.389, "formation_energy_eV_per_atom": -2.092, "structure_is_from": "the Materials Project"}, {"formula": "CuO", "space_group": "C2/c", "share_of_atoms": 0.222, "formation_energy_eV_per_atom": -0.771, "structure_is_from": "the Materials Project"}], "energy_above_that_mixture_meV_per_atom": 24}, "notes_on_the_results": {"notes": ["DFT reaches this structure both by itself and after a learned potential has taken the relaxation's first steps. No distortion of lower symmetry was looked for, except any that an order of spins or orbitals brings, so the crystal may be unstable against one.", "Through its 4 to 6 O, each Cu shares edges with 2 to 6 Cu, and corners with 2 to 5 Cu (Cu–O–Cu 93 to 149°) and 2 to 4 B. Through its 3 O, B shares corners with 8 Cu.", "The band gap is indirect, from a point near k = (0.01, 0.18, −0.39) to the zone-boundary point k = (0.5, 0.5, 0). The least direct gap lies at Γ. Here k is in the reciprocal axes of the conventional cell.", "Without a U, the gap in r²SCAN of a compound with moments on an open d shell can be several times too narrow."]}, "run_times": {"relaxation_and_ground_state": ["The learned potential PET-MAD, first guess at the structure, which DFT may not use (36 atoms): 17 s on 4 vCPUs (AMD EPYC).", "r²SCAN single point (36 atoms, 24 k-points, spin-polarised): 57 s on 4 vCPUs (AMD EPYC 9R45).", "r²SCAN relaxation, 4 runs (36 atoms, spin-polarised): from 26 s (24 k-points, 7 steps) to 2.1 min (56 k-points, 7 steps) on 16 vCPUs (AMD EPYC), summing to 4.7 min.", "r²SCAN single point, 59 runs: from 11 s (36 atoms, 56 k-points, light settings) to 1.8 min (36 atoms, 56 k-points, spin-polarised, light settings) on 16 vCPUs (AMD EPYC), summing to 44 min.", "r²SCAN single point (36 atoms, 24 k-points, spin-polarised): 42 s on 4 vCPUs (Intel Xeon 6975P-C).", "r²SCAN single point with band energies, 3 runs (36 atoms, 108 k-points, spin-polarised): from 58 s (bands at 70 k-points) to 2.0 min (bands at 194 k-points) on 16 vCPUs (AMD EPYC), summing to 4.1 min.", "Together these used 14 vCPU-hours."]}}